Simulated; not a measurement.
{"formula": "Ti4Pd2Zn", "space_group": "R-3m", "property": "a calculation that gave no result", "of": {"calculation": "magnetocrystalline anisotropy", "settings": {"functional": "r2SCAN", "self-consistent": false}}, "method": {"name": "magnetocrystalline anisotropy, for the crystal as relaxed in r²SCAN", "program": "dft"}, "notes": ["The remaining notes are on the crystal's structure and ground state.", "r²SCAN can give a metal moments that are too large, or that the real one lacks, and can choose the wrong order."], "structure": {"cell": {"a": 4.407, "c": 19.407}, "sites": [["Ti", "6c", 0, 0, 0.1438], ["Ti", "6c", 0, 0, 0.4256], ["Pd", "6c", 0, 0, 0.2836], ["Zn", "3a", 0, 0, 0]], "relaxed_in": "r²SCAN", "starting_structure": "a calculated one from the Alexandria database"}, "ground_state": {"method": "r²SCAN", "program": "dft", "energy_above_hull_meV_per_atom": 54, "magnetic_order": "antiferromagnetic"}, "notes_on_the_results": {"notes": ["The anisotropy is not settled, since the spins' response to spin–orbit coupling could not be solved."]}, "run_times": {"this_calculation": ["r²SCAN single point with force-theorem magnetic anisotropy, stopped by an error (14 atoms, 196 k-points, spin-polarised): 17 s on 16 vCPUs (AMD EPYC)."]}}